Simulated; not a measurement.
{"title": "On bare monoclinic HfO₂(-111), one Hf atom takes 1 tfac", "sort": "removal by an acid", "process": "A model of a step in thermal atomic layer etching. Materials and reagents are varied systematically, so this pair needn't be a known or workable etch.", "surface": "bare monoclinic HfO₂(-111). The reacting atom is one of the top Hf atoms, chosen for its low coordination. It starts with 6 O as neighbours.", "notation": "Each energy is that of its equation's right side less the left, so it's negative where energy is released. What isn't in square brackets is a gas. tfac is trifluoroacetylacetonate.", "series": [{"series": "On oxides, a metal atom takes 1 tfac", "what_changes": "the surface", "here": "bare monoclinic HfO₂(-111)"}, {"series": "On bare monoclinic HfO₂(-111), one Hf atom takes 1 of an anionic ligand", "what_changes": "the ligand", "here": "tfac"}, {"series": "On bare monoclinic HfO₂(-111), one Hf atom takes one tfac after another", "what_changes": "their number", "here": 1}], "method": {"slab": "The slab was cut from the bulk crystal, with 3 trilayers, of which the lowest is held. Its back is bare and relaxed. For this record DFT relaxed all but the 36 held atoms of the slab's 108 (Hf₃₆O₇₂), in a periodic cell of 11.87 by 12.09 Å at 114° (1.31 nm²) that is 27.5 Å high.", "dft": "Plane-wave PAW DFT in our DFT code, with a cutoff of 570 eV (around which the plane waves fade out), the Γ point alone, Gaussian smearing of 0.02 eV and a dipole correction. Each gas is one molecule in a box, at the same cutoff. Structures were converged on r²SCAN+rVV10's own forces, to 0.03 eV/Å unless a doubt says otherwise, by our optimiser, in which a learned potential only chooses the next point. Each energy is then a single point with a search for lower electronic states, magnetic ones included. The values in HSE06-D3(BJ), rev-vdW-DF2, RPBE and ωB97M-V are such single points on r²SCAN+rVV10's structures, and not those methods' own minima or saddles. RPBE has no dispersion term, so can put a state that dispersion binds, as it does a large adsorbed molecule, far too high.", "search": "Each changed surface was searched with the potential PET-MAD-S 1.6, learned from r²SCAN without spin, with D3(BJ) added, in 432 relaxations from random starts, short hot dynamics, ligands placed anew, hops of anions and hops of protons. Only forms in which every ligand is whole and bonded to the reacting atom, and no other metal atom has moved by over 1.6 Å, were counted. Those counts include a deeper search, from new starts and with more moves of anions, for the surface with 1 tfac on its Hf atom and 1 H on its O atoms. Molecules' shapes and spins were searched with the learned potential OrbMol-v2. DFT relaxed the lowest one or few of each, and its own lowest is given. A lower form may exist."}, "known_errors": ["This sort missed our check against whether acetylacetone etches oxide powders continuously, a little or not at all, which tests only an order. Over 9 cases, the energy of an atom's whole removal from one flat face in r²SCAN+rVV10 put 7 of 20 like pairs (35%) in the measured order, where the mark was 75% and chance gives 50%. So these energies alone don't tell which oxides an acid etches. No other acid was tested. Split afterwards, 4 of 6 pairs of one valence were right, but only 3 of the other 14. The likely reason is that these energies lack the entropy of the gas that is used up, and so favour a metal that takes more ligands.", "A search with twice the effort and another seed led DFT to a form of one of the changed surfaces over 0.1 eV lower in 11 of 46 repeated cases (by up to 1.33 eV). Those repeats were made without any deeper search. On halides, slabs with 1.5 to 2.1 times the atoms changed 12 cases' energies by 0.076 eV on average (2.1% of their mean size), and by at most 0.22. VASP, on the same structures and where it found the same total moments, changed 26 cases' energies by 0.035 eV on average (1.3% of their mean size), and by at most 0.18. A finer k-mesh changed 24 cases' energies by 0.007 eV on average (0.2% of their mean size), and by at most 0.08.", "With two or more ligands on the atom, one search alone can miss a far lower form. ", "Molecules and crystals passed our check of the changes between like cases, against measured or tabulated enthalpies, which include the vibrations that these energies lack. r²SCAN+rVV10's mean errors, with their shares of the enthalpies' mean size, were 0.17 eV (5%) for 19 sublimations of halides, 0.10 eV (9%) for 13 gaseous dimers and adducts, 0.31 eV (33%) for 9 gas reactions that each exchange two to four F for Cl (half of it from InF₃ alone) and 0.33 eV (35%) for 4 reactions that form gaseous acetylacetonates. In the first two groups its values mostly lie above the enthalpies. On r²SCAN+rVV10's structures the four shares were 4, 8, 50 and 52% in HSE06-D3(BJ); 11, 10, 39 and 46% in rev-vdW-DF2; 43, 42, 41 and 53% in RPBE; 4, 5, 35 and 24% in ωB97M-V.", "Energies are electronic ones, extrapolated to no smearing, with no zero-point, thermal or entropy terms and no spin–orbit coupling. They hold for this slab and coverage, and the slab's size wasn't varied for this case.", "These are differences between minima. No barrier was calculated, nor any decomposition of the ligands, and each gas is the one written molecule, though some would condense or form larger ones."], "values": [{"quantity": "energy to take up the last ligand from its acid", "definition": "[the starting surface] + Htfac → [the surface with 1 tfac on its Hf atom and 1 H on its O atoms]", "eV": {"r²SCAN+rVV10": -3.02, "HSE06-D3(BJ)": -2.91, "rev-vdW-DF2": -2.48, "RPBE": -0.81, "ωB97M-V": -3.19}, "agreement": "The 4 methods with dispersion agree on the sign, and span 0.71 eV, or 24% of r²SCAN+rVV10's value. RPBE, without dispersion, has the same sign as r²SCAN+rVV10."}], "states": {"about": "All of these are r²SCAN+rVV10's, unless a key names another method. An atom's number is its place in the cell, and a bonded neighbour is any atom within about 1.3 times the sum of the covalent radii. A slab's gap and edges are those of the whole thin slab at its k-points, surface states and underside included, so they aren't the material's own. The dipole is the whole cell's, and is positive where its positive end is on top. Numbers differ from state to state. Positions are those of the reacting atom, its ligands and their bonded neighbours, or of the atoms around a vacancy, with the vacuum along +z.", "each": [{"state": "the starting surface", "formula": "Hf₃₆O₇₂", "bonded_neighbours_Å": {"Hf99": "O106 1.97, O75 1.99, O96 2.11, O78 2.24, O102 2.26, O105 2.26"}, "bonds_that_tie_it_to_the_surface_Å": {"Hf99": [1.97, 1.99, 2.11, 2.24, 2.26, 2.26]}, "bader_charges_e": {"Hf99": 2.69}, "gap_eV": {"r²SCAN+rVV10": 4.56, "HSE06-D3(BJ)": 5.67}, "band_edges_from_the_vacuum_eV": {"r²SCAN+rVV10": {"highest_filled": -6.86, "lowest_empty": -2.3}, "HSE06-D3(BJ)": {"highest_filled": -7.54, "lowest_empty": -1.87}}, "dipole_e_Å": 0.0, "positions_Å": "O75 -0.26 2.71 12.28; O78 -3.05 3.57 12.62; O96 0.09 5.15 13.83; Hf99 -1.19 3.47 13.87; O102 -2.40 1.60 14.22; O105 -2.34 5.36 14.33; O106 0.33 2.60 14.77"}, {"state": "the surface with 1 tfac on its Hf atom and 1 H on its O atoms", "formula": "Hf₃₆C₅H₅O₇₄F₃", "other_starts_relaxed_by_dft_lie_higher_by_eV": [0.0, 0.01], "bonded_neighbours_Å": {"Hf99": "O75 2.09, O96 2.12, O109 2.16, O78 2.16, O106 2.17, O105 2.20, O102 2.21", "H123": "O106 0.96"}, "bonds_that_tie_it_to_the_surface_Å": {"Hf99": [2.09, 2.12, 2.16, 2.17, 2.2, 2.21]}, "ligands'_bonds_to_metal_atoms_Å": ["tfac: O109–Hf99 2.16, O118–Hf89 2.15"], "rise_from_its_starting_place_Å": 0.08, "bader_charges_e": {"Hf99": 2.78, "O109": -1.25, "O118": -1.28, "sum over the ligands": -0.77}, "gap_eV": {"r²SCAN+rVV10": 3.16, "HSE06-D3(BJ)": 4.24}, "band_edges_from_the_vacuum_eV": {"r²SCAN+rVV10": {"highest_filled": -6.33, "lowest_empty": -3.17}, "HSE06-D3(BJ)": {"highest_filled": -7.03, "lowest_empty": -2.8}}, "dipole_e_Å": 0.38, "positions_Å": "O75 -0.23 2.67 12.36; O78 -3.01 3.55 12.66; Hf89 -4.24 2.02 13.46; O96 0.08 5.13 13.81; Hf99 -1.28 3.51 13.95; O102 -2.21 1.51 14.10; O105 -2.36 5.41 14.22; O106 0.50 2.61 14.80; O109 -1.49 3.74 16.09; C110 -2.19 4.52 16.80; C111 -1.36 5.65 17.43; F112 -2.04 6.39 18.31; F113 -0.91 6.50 16.47; F114 -0.28 5.17 18.05; C115 -3.55 4.48 17.05; C116 -4.43 3.62 16.35; C117 -5.89 3.63 16.66; O118 -4.01 2.88 15.41; H119 -3.97 5.18 17.75; H120 -6.33 4.43 16.04; H121 -6.09 3.88 17.70; H122 -6.33 2.66 16.41; H123 0.61 2.51 15.74"}, {"state": "Htfac", "formula": "C₅H₅O₂F₃", "bonded_neighbours_Å": {"H1": "O11 1.02"}, "bader_charges_e": {"H1": 0.65, "O11": -1.19}}]}, "run_times": ["r²SCAN+rVV10 relaxation in our DFT code, with the learned potential PET-MAD choosing the steps, 4 runs (108 to 123 atoms): 40 to 156 s each on 16 vCPUs (AMD EPYC).", "r²SCAN+rVV10 single point in our DFT code, with a search for lower electronic states, 4 runs (108 to 123 atoms): 88 to 365 s each on 16 vCPUs (AMD EPYC, Intel Xeon).", "search for low forms with the learned potential PET-MAD and D3(BJ), 3 runs (111 to 123 atoms): 1,088 to 2,243 s each on 16 vCPUs (AMD EPYC, Intel Xeon).", "search for low forms with the learned potential PET-MAD and D3(BJ), 2 runs (108 to 111 atoms): 1,807 to 2,414 s each on 32 vCPUs (AMD EPYC).", "rev-vdW-DF2 single point in our DFT code, with a search for lower electronic states, 2 runs (108 to 123 atoms): 42 to 64 s each on 16 vCPUs (AMD EPYC).", "RPBE single point in our DFT code, with a search for lower electronic states, 2 runs (108 to 123 atoms): 43 to 54 s each on 16 vCPUs (AMD EPYC).", "HSE06-D3(BJ) single point in our DFT code, with a search for lower electronic states (108 atoms): 19 s on one H200.", "ωB97M-V single point in our DFT code, with a search for lower electronic states (108 atoms): 45 s on one H200.", "HSE06-D3(BJ) single point in our DFT code, with a search for lower electronic states (123 atoms): 38 s on one H100.", "ωB97M-V single point in our DFT code, with a search for lower electronic states (123 atoms): 68 s on one H100.", "search for a molecule's low forms with the learned potential OrbMol-v2 (15 atoms): 101 s on 8 vCPUs (AMD EPYC).", "r²SCAN+rVV10 relaxation of a molecule in our DFT code, with the learned potential OrbMol-v2 choosing the steps (15 atoms): 47 s on 16 vCPUs (AMD EPYC).", "r²SCAN+rVV10 single point of a molecule in our DFT code, with a search for lower electronic states (15 atoms): 43 s on 16 vCPUs (AMD EPYC).", "rev-vdW-DF2 single point of a molecule in our DFT code, with a search for lower electronic states (15 atoms): 20 s on 16 vCPUs (AMD EPYC).", "RPBE single point of a molecule in our DFT code, with a search for lower electronic states (15 atoms): 10 s on 16 vCPUs (AMD EPYC).", "HSE06-D3(BJ) single point of a molecule in our DFT code, with a search for lower electronic states (15 atoms): 19 s on one H200.", "ωB97M-V single point of a molecule in our DFT code, with a search for lower electronic states (15 atoms): 22 s on one H200."]}